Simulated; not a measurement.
{"material": "amorphous SiO₂/largely crystalline HfO₂ with an oxide layer of 50% Al and 50% Mg", "family": "dipole layers between amorphous silica and largely crystalline hafnia", "design": {"dopant": "Al", "codopant": "Mg", "share": 50}, "added_cations_1e14_per_cm2": {"Al": 3.63, "Mg": 3.63}, "method": "Learned potentials made this structure. NEP89 quenched the two films, and PET-MAD relaxed them, and then, with every mass set to 25 u, melted the middle of the stack at 5000 K, held it at 3200 K for 4.5 ps, cooled it to 1400 K in 9 ps and then to 100 K, and relaxed it. r²SCAN at 500 eV (PAW, Γ point, dipole correction) then relaxed it for up to 12 steps, towards 0.12 eV/Å. Atoms tagged 0 stayed where the potentials put them, and those tagged 2 moved as one body. The undoped stacks' and crystalline oxides' values were calculated beforehand in the DFT code, with the same PAW files. A threshold shift is the vacuum step of a blank, which is the same stack with a layer of HfO₂, less this stack's.", "check_against_measurements": "This method missed its check: for six elements, differences between mean shifts were 0.32 V off, where 0.25 was allowed and predicting no change gives 0.44. That supports a large change's direction, and not its size. The other quantities are unchecked. Measured with Al alone, in other stacks: +40 mV for each 10¹⁴/cm² (Suarez-Segovia et al., IEEE Electron Device Letters), and +0.12 V for 0.56 nm of its oxide (Zheng et al., IEEE Transactions on Electron Devices, 2022).", "limits": "There is no silicon channel, gate metal or fixed charge, and the layer was put at the interface by hand. The potentials have no explicit long-range electrostatics. PET-MAD's energies favour large dipoles more than r²SCAN's do, so it probably exaggerates differences between layers. The slab's free faces can set its gap. The melt's height is fixed by an assumed volume for each oxide, which the added thickness mostly repeats.", "note": "This is one small glass. Its step scatters from glass to glass by 0.6 to 1.2 V, depending on the layer, so only the mean of many is a prediction. A state's shares are as the DFT code divides it among the atoms, and another division would give other shares.", "zero_of_the_shifts": "The blank only adds HfO₂ to HfO₂, which should shift nothing, yet its vacuum step lies 0.26 ± 0.05 V from that of the stack with no layer, for an unknown cause. So the zero of these shifts is unsure by about that much, and those from the blank were mostly more negative than the measured ones.", "threshold_shift_of_all_cells_V": {"mean": -0.264, "standard_error": 0.083, "cells": 128, "mean_from_the_stack_with_no_layer": 0.0}, "r2SCAN": {"vacuum_step_hafnia_less_silica_eV": -0.71, "slab_gap_eV": 3.996, "highest_filled_state_shares": {"O": 0.95, "Si": 0.0, "Hf": 0.05, "Mg": 0.0, "Al": 0.0}, "lowest_empty_state_shares": {"O": 0.5, "Si": 0.04, "Hf": 0.39, "Mg": 0.05, "Al": 0.03}, "threshold_shift_V": -0.882, "largest_force_left_eV_per_angstrom": 0.114, "dopants": {"Al": {"effective_coordination_number": 3.95, "oxygen_bond_angstrom": 1.77, "share_of_its_oxygens_on_Si": 0.56, "share_of_its_oxygens_on_Hf": 0.44}, "Mg": {"effective_coordination_number": 3.99, "oxygen_bond_angstrom": 2.028, "share_of_its_oxygens_on_Si": 0.69, "share_of_its_oxygens_on_Hf": 0.44}}, "Si_O_Si_bridges": 38, "oxygens_on_one_Si": 20, "O_O_bonds": 0}, "structure_from_the_learned_potentials": {"cell_angstrom": [10.5, 10.5, 28.0], "elements": "O O O Si O Si O Si O O O Si Si O Si O Si O O Si O O O Si Si O O O Si Si O Si O Si O Si O Si O Si O O Si O Si O O O O Si O O O O O O O O O O Si O Si O Si O O O O O Si O O O O O Hf O Hf Hf Hf Hf O O O O Hf O O Hf O O Hf O O Hf O O Hf O O O Hf O O O O Hf O Hf Hf O O O Hf O Hf O Hf O Hf O O Hf O O O O O O O O O O Hf Hf O Hf O Hf O O Hf O O O O Mg O O Al Al Mg Mg O Al O O O O Al Mg", "tags": "000101100101110000010110110111000110101010011011010010101100001101010001111121112211212122222212221121112121221222111212111222212112112122122112111111111111111111", "positions_angstrom": [[5.747, 2.725, 7.503], [1.735, 3.892, 5.534], [0.318, 4.396, 7.681], [6.37, 2.945, 9.008], [6.294, 5.914, 7.363], [4.715, 4.734, 11.102], [1.209, 3.768, 10.09], [0.259, 4.372, 6.054], [9.318, 0.576, 5.273], [0.383, 6.75, 14.025], [5.131, 6.697, 5.267], [9.781, 8.994, 11.145], [0.405, 4.946, 9.236], [2.253, 1.849, 11.64], [8.843, 1.992, 5.933], [10.344, 5.91, 5.65], [7.461, 5.685, 8.465], [9.013, 8.357, 5.913], [1.593, 8.544, 7.637], [3.961, 9.46, 14.572], [6.5, 4.325, 5.312], [2.878, 8.485, 9.781], [7.99, 1.256, 12.193], [5.953, 2.95, 5.914], [1.492, 7.912, 9.125], [6.179, 7.569, 12.077], [3.918, 0.04, 8.5], [9.589, 5.253, 10.054], [9.482, 7.507, 13.651], [4.156, 8.929, 8.859], [9.634, 3.344, 5.443], [9.035, 6.769, 6.115], [1.346, 0.962, 8.305], [1.865, 3.487, 11.542], [4.956, 2.814, 16.244], [6.416, 5.857, 5.734], [0.316, 8.693, 9.909], [2.049, 9.017, 6.154], [7.0, 1.592, 9.56], [10.226, 0.905, 8.336], [7.174, 6.534, 9.874], [4.352, 7.884, 7.606], [3.193, 3.701, 6.262], [1.348, 6.317, 9.152], [5.832, 7.314, 10.541], [0.735, 9.336, 5.297], [5.478, 8.692, 9.757], [4.661, 6.191, 10.328], [9.304, 1.963, 7.502], [5.124, 1.704, 15.085], [8.743, 6.346, 7.687], [9.842, 10.011, 7.609], [0.964, 3.744, 12.869], [4.4, 3.028, 5.349], [3.58, 10.203, 13.206], [3.531, 5.275, 6.743], [5.287, 3.606, 10.064], [3.236, 4.321, 11.609], [7.236, 1.981, 5.598], [2.794, 10.474, 6.262], [9.833, 9.723, 6.009], [7.792, 6.409, 5.159], [7.902, 2.08, 13.538], [6.598, 1.594, 14.44], [3.943, 6.858, 6.37], [9.868, 1.095, 9.888], [7.516, 4.09, 8.782], [9.53, 7.587, 11.963], [2.828, 7.73, 5.556], [3.059, 2.506, 7.385], [2.815, 0.906, 7.614], [4.61, 0.173, 15.588], [2.621, 8.754, 15.202], [4.009, 2.329, 14.033], [9.397, 4.328, 15.386], [2.19, 8.164, 19.148], [0.501, 5.628, 22.41], [0.165, 10.026, 12.048], [7.566, 1.404, 18.73], [0.551, 1.278, 18.617], [2.252, 8.293, 21.306], [7.5, 5.629, 22.41], [1.647, 10.439, 17.72], [6.309, 0.166, 17.908], [7.501, 6.882, 20.827], [5.226, 8.429, 14.739], [9.25, 8.292, 21.309], [5.743, 5.635, 18.924], [7.498, 4.158, 21.023], [5.747, 3.042, 21.312], [0.499, 9.408, 21.023], [9.248, 4.481, 22.838], [7.501, 0.377, 22.416], [7.498, 1.631, 20.835], [5.744, 8.156, 19.087], [0.5, 0.376, 22.417], [5.755, 9.73, 22.838], [2.25, 4.479, 22.84], [0.451, 3.067, 14.698], [2.047, 2.763, 19.076], [7.503, 9.41, 21.019], [2.296, 5.616, 19.083], [7.409, 6.93, 18.668], [5.966, 2.878, 19.156], [5.745, 1.674, 22.789], [9.273, 7.692, 19.108], [2.248, 6.922, 22.778], [0.589, 6.876, 18.775], [5.75, 6.924, 22.78], [3.999, 5.629, 22.408], [9.224, 3.808, 17.396], [3.996, 4.156, 21.02], [9.248, 9.728, 22.841], [9.252, 1.672, 22.789], [5.641, 6.573, 13.785], [9.28, 0.404, 18.541], [1.958, 6.706, 15.121], [2.247, 1.669, 22.791], [5.975, 4.046, 17.614], [5.747, 4.483, 22.834], [2.035, 4.164, 17.722], [7.815, 5.2, 17.69], [1.368, 1.297, 14.276], [2.248, 3.039, 21.315], [0.5, 6.881, 20.825], [4.0, 6.882, 20.825], [2.252, 9.727, 22.836], [1.904, 4.538, 15.556], [9.252, 6.922, 22.782], [7.208, 7.866, 16.926], [3.956, 4.954, 17.255], [0.5, 1.629, 20.833], [3.733, 6.134, 14.307], [3.927, 8.122, 17.305], [9.248, 3.041, 21.314], [4.033, 6.635, 18.757], [3.997, 1.63, 20.833], [5.753, 8.293, 21.306], [9.335, 8.911, 14.323], [4.002, 0.376, 22.416], [4.004, 9.409, 21.022], [9.29, 2.887, 19.187], [5.727, 9.064, 17.048], [0.5, 4.156, 21.023], [8.228, 6.392, 13.682], [7.862, 3.67, 13.267], [0.476, 2.638, 16.911], [3.993, 4.291, 15.159], [5.569, 5.02, 12.442], [8.385, 9.535, 10.602], [2.806, 1.27, 13.267], [8.146, 0.774, 10.561], [10.252, 0.061, 13.908], [1.111, 0.567, 10.706], [6.314, 5.206, 15.171], [2.286, 8.873, 17.393], [0.196, 5.127, 17.895], [9.311, 1.772, 14.354], [1.262, 7.441, 16.886], [7.561, 2.68, 17.111], [7.943, 4.841, 14.537], [8.477, 5.953, 11.403]]}, "structure_after_r2SCAN": {"cell_angstrom": [10.5, 10.5, 28.0], "elements": "O O O Si O Si O Si O O O Si Si O Si O Si O O Si O O O Si Si O O O Si Si O Si O Si O Si O Si O Si O O Si O Si O O O O Si O O O O O O O O O O Si O Si O Si O O O O O Si O O O O O Hf O Hf Hf Hf Hf O O O O Hf O O Hf O O Hf O O Hf O O Hf O O O Hf O O O O Hf O Hf Hf O O O Hf O Hf O Hf O Hf O O Hf O O O O O O O O O O Hf Hf O Hf O Hf O O Hf O O O O Mg O O Al Al Mg Mg O Al O O O O Al Mg", "tags": "000101100101110000010110110111000110101010011011010010101100001101010001111121112211212122222212221121112121221222111212111222212112112122122112111111111111111111", "positions_angstrom": [[5.747, 2.725, 7.503], [1.735, 3.892, 5.534], [0.318, 4.396, 7.681], [6.399, 2.918, 8.993], [6.294, 5.914, 7.363], [4.826, 4.711, 11.079], [1.36, 3.76, 10.001], [0.259, 4.372, 6.054], [9.318, 0.576, 5.273], [0.569, 6.573, 13.787], [5.131, 6.697, 5.267], [9.793, 8.94, 11.075], [0.469, 4.922, 9.227], [2.423, 1.8, 11.479], [8.843, 1.992, 5.933], [10.344, 5.91, 5.65], [7.461, 5.685, 8.465], [9.013, 8.357, 5.913], [1.593, 8.544, 7.637], [4.137, 9.363, 14.375], [6.5, 4.325, 5.312], [2.896, 8.465, 9.779], [8.038, 1.077, 12.141], [5.953, 2.95, 5.914], [1.521, 7.886, 9.109], [6.286, 7.558, 12.047], [3.918, 0.04, 8.5], [9.659, 5.183, 10.065], [9.656, 7.357, 13.547], [4.167, 8.928, 8.859], [9.634, 3.344, 5.443], [9.035, 6.769, 6.115], [1.346, 0.962, 8.305], [2.015, 3.433, 11.439], [5.117, 2.692, 16.098], [6.416, 5.857, 5.734], [0.319, 8.641, 9.846], [2.049, 9.017, 6.154], [7.032, 1.557, 9.514], [10.226, 0.905, 8.336], [7.219, 6.54, 9.854], [4.352, 7.884, 7.606], [3.193, 3.701, 6.262], [1.4, 6.294, 9.126], [5.885, 7.315, 10.526], [0.735, 9.336, 5.297], [5.495, 8.687, 9.75], [4.727, 6.174, 10.32], [9.304, 1.963, 7.502], [5.275, 1.57, 14.959], [8.743, 6.346, 7.687], [9.842, 10.011, 7.609], [1.06, 3.632, 12.721], [4.4, 3.028, 5.349], [3.795, 10.104, 12.995], [3.531, 5.275, 6.743], [5.31, 3.554, 10.039], [3.361, 4.296, 11.628], [7.236, 1.981, 5.598], [2.794, 10.474, 6.262], [9.833, 9.723, 6.009], [7.792, 6.409, 5.159], [8.049, 1.892, 13.49], [6.768, 1.374, 14.397], [3.943, 6.858, 6.37], [9.874, 1.082, 9.885], [7.516, 4.09, 8.782], [9.561, 7.534, 11.884], [2.828, 7.73, 5.556], [3.059, 2.506, 7.385], [2.815, 0.906, 7.614], [4.689, 0.069, 15.434], [2.802, 8.609, 14.94], [4.227, 2.225, 13.85], [9.638, 4.209, 15.185], [2.454, 8.036, 18.891], [0.788, 5.497, 22.154], [0.188, 9.957, 11.981], [7.835, 1.31, 18.464], [0.814, 1.148, 18.379], [2.539, 8.162, 21.05], [7.787, 5.498, 22.154], [1.897, 10.318, 17.449], [6.61, 0.074, 17.605], [7.788, 6.75, 20.571], [5.434, 8.378, 14.579], [9.537, 8.161, 21.052], [6.012, 5.553, 18.657], [7.786, 4.026, 20.767], [6.034, 2.91, 21.056], [0.786, 9.276, 20.767], [9.536, 4.35, 22.582], [7.789, 0.246, 22.16], [7.785, 1.499, 20.579], [6.013, 8.067, 18.826], [0.787, 0.245, 22.161], [6.042, 9.598, 22.582], [2.537, 4.348, 22.584], [0.651, 2.917, 14.544], [2.328, 2.63, 18.835], [7.79, 9.279, 20.763], [2.566, 5.491, 18.854], [7.681, 6.841, 18.403], [6.254, 2.78, 18.904], [6.032, 1.542, 22.533], [9.547, 7.58, 18.854], [2.535, 6.79, 22.522], [0.854, 6.741, 18.539], [6.037, 6.793, 22.524], [4.286, 5.498, 22.152], [9.492, 3.714, 17.199], [4.284, 4.024, 20.764], [9.535, 9.597, 22.585], [9.539, 1.54, 22.533], [5.882, 6.501, 13.742], [9.544, 0.3, 18.244], [2.152, 6.555, 14.892], [2.534, 1.538, 22.535], [6.238, 3.965, 17.367], [6.034, 4.352, 22.578], [2.32, 4.038, 17.502], [8.112, 5.108, 17.485], [1.583, 1.163, 14.078], [2.535, 2.907, 21.059], [0.787, 6.749, 20.569], [4.287, 6.75, 20.569], [2.54, 9.596, 22.58], [2.142, 4.403, 15.324], [9.54, 6.791, 22.526], [7.408, 7.71, 16.628], [4.202, 4.878, 17.016], [0.787, 1.498, 20.577], [3.981, 6.051, 14.162], [4.16, 8.034, 17.058], [9.535, 2.91, 21.058], [4.283, 6.53, 18.497], [4.284, 1.499, 20.577], [6.04, 8.162, 21.05], [9.571, 8.719, 14.309], [4.289, 0.245, 22.16], [4.292, 9.278, 20.766], [9.576, 2.754, 18.945], [5.97, 8.955, 16.825], [0.787, 4.025, 20.767], [8.386, 6.238, 13.576], [7.971, 3.474, 13.204], [0.737, 2.512, 16.689], [4.221, 4.167, 14.945], [5.799, 4.978, 12.339], [8.405, 9.463, 10.498], [3.028, 1.174, 13.077], [8.157, 0.694, 10.499], [10.459, -0.114, 13.899], [1.117, 0.565, 10.697], [6.515, 5.04, 15.096], [2.516, 8.746, 17.145], [0.479, 5.003, 17.658], [9.493, 1.603, 14.247], [1.505, 7.304, 16.641], [7.827, 2.602, 16.854], [8.128, 4.671, 14.425], [8.497, 5.883, 11.372]]}, "run_times": ["melt and quench of 2 cells with the learned potential PET-MAD, 64 runs (162 atoms): 2,383 to 5,736 s each on 4 vCPUs (AMD EPYC, Intel Xeon).", "r²SCAN relaxation, 128 runs (162 atoms): 90 to 1,083 s each on 16 vCPUs (AMD EPYC, Intel Xeon).", "HSE06 single point, 4 runs (162 atoms): 473 to 665 s each on 16 vCPUs (AMD EPYC, Intel Xeon)."]}